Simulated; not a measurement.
{"formula": "Ag2ZnF8", "space_group": "P4/mcc", "property": "relaxed structure and formation energy", "method": {"name": "r²SCAN", "program": "dft", "known_error": "On oxides and halides in our tests, it missed measured formation enthalpies by 0.07 eV per atom and volumes by 1% on average. Its competing phases and elements may have used any of our builds. Put on one zero, their energies agreed within 0.13 meV per atom in nine of ten, but about one magnetic run in fifty ended in another state."}, "notes": ["A learned potential took the relaxation's first steps, and DFT finished it. No distortion of lower symmetry was looked for, except any that an order of spins or orbitals brings, so the crystal may be unstable against one.", "The hull is built from a list of measured and predicted phases of these elements, in the same method. Most of those were relaxed by a learned potential and then loosely by DFT, which in a few left the potential's cell as it was.", "In our tests the cohesive energies of 22 transition metals missed by 0.4 eV per atom on average, and a compound carries its elements' errors in proportion.", "The formation energy is relative to fcc Ag, hcp Zn and F₂ molecules.", "In our tests on oxides and fluorides of Cu or Ag that is beyond divalent, the gap in r²SCAN was typically 45 to 65% narrower than HSE06's, which may itself be too wide."], "caution": "Some of these results are doubtful; see the notes after them.", "values": {"formation_energy_eV_per_atom": -1.538, "energy_above_hull_meV_per_atom": 28, "cohesive_energy_eV_per_atom": 2.83, "band_gap_eV": 1.52, "gap_is_direct": true, "least_direct_gap_eV": 1.52, "density_g_per_cm3": 4.89, "volume_Å3_per_atom": 13.36, "magnetic_order": "none", "dimensions_of_bonding": 3, "is_polar": false, "nearest_neighbours_Å": {"Ag–F": 1.93, "Zn–F": 2.15}, "neighbours": {"Zn": "8 F at 2.15 Å [ZnF₈ square antiprism]", "Ag": "4 F at 1.93 Å [AgF₄ square, angles 87 to 93°]", "F": "1 Ag at 1.93 Å and 1 Zn at 2.15 Å (Ag–F–Zn 129°)"}, "shortest_distances_of_other_pairs_Å": {"Zn–Ag": 3.68, "Ag–Ag": 3.86}, "lowest_mixture_of_other_formulas": [{"formula": "AgF3", "space_group": "R-3c", "share_of_atoms": 0.727, "formation_energy_eV_per_atom": -1.162, "structure_is_from": "our own calculations"}, {"formula": "ZnF2", "space_group": "P4_2/mnm", "share_of_atoms": 0.273, "formation_energy_eV_per_atom": -2.591, "structure_is_from": "the Materials Project"}], "energy_above_that_mixture_meV_per_atom": 14}, "structure": {"cell": {"a": 5.458, "c": 9.87}, "sites": [["Zn", "2a", 0, 0, 0.25], ["Ag", "4e", 0, 0.5, 0], ["F", "16n", 0.1559, 0.2953, 0.1341]], "relaxed_in": "r²SCAN", "before_relaxation": {"source": "a guess, made by putting other elements into a known structure and scaling its cell", "space_group": "P4/mcc", "cell": {"a": 5.476, "c": 9.855}, "sites": [["Zn", "2a", 0, 0, 0.25], ["Ag", "4e", 0, 0.5, 0], ["F", "16n", 0.1445, 0.3078, 0.1285]]}}, "notes_on_the_results": {"notes": ["Through its 8 F, Zn shares corners with 8 Ag. Through its 4 F, Ag shares corners with 4 Zn.", "The crystal lies 28 meV per atom above another structure of this formula, one built by analogy with a form of ZnAu₂F₈, in space group P2_1/c. That structure has a formation energy of −1.566 eV per atom and 13.4 Å³ per atom, and is listed with 22 atoms in its primitive cell. On its own mesh of k-points, that structure's gap is 1.3 eV in r²SCAN.", "No moments survive from a start with parallel spins.", "The band gap is direct, at M."]}, "run_times": {"relaxation_and_ground_state": ["The learned potential PET-MAD, first guess at the structure, which DFT may not use (22 atoms): 9 s on 4 vCPUs (Intel Xeon).", "r²SCAN single point, 2 runs (22 atoms): 11 s (36 k-points, spin-polarised) and 21 s (128 k-points) on 4 vCPUs (AMD EPYC).", "r²SCAN relaxation (22 atoms, 36 k-points, 6 steps): 16 s on 4 vCPUs (AMD EPYC).", "r²SCAN single point with band energies (22 atoms, 36 k-points, bands at 43 k-points): 7 s on 16 vCPUs (AMD EPYC).", "r²SCAN single point with band energies (22 atoms, 36 k-points, bands at 6 k-points): 10 s on 4 vCPUs (AMD EPYC).", "Together these used 6.3 vCPU-minutes."]}}